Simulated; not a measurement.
{"formula": "Ca3LaPd8", "space_group": "R3m", "property": "orbital make-up of the electronic states", "method": {"name": "r²SCAN, with Löwdin's projections of the states", "program": "our DFT code", "known_error": "In our tests on 61 crystals, our DFT code and VASP agreed within 0.05 eV on a centre and 1 point on a share nine times in ten, but another choice of orbitals often changes a share by 10 to 60% of itself, and typically moves a centre by 0.1 eV, or by 0.3 for an early metal's d and 0.7 for a metal's p."}, "notes": ["Our DFT code projects the states on free atoms' orbitals, made orthogonal by Löwdin's method, and our own script averages over energy, so counts and shares are approximate.", "A shell's centre is the mean energy of the middle 80% of its filled states, over all its element's atoms, and its marks are the means around their 10% and 90% points. Its count includes its share of the bonds, so a formally empty shell has one too.", "Energies are from the Fermi level, and states are counted down to −12 eV, or −17 for La 5d. A shell may have gaps between its marks, so its centre is a mean and needn't be a level. Weight in a distant band can pull a mark far out, and the centre too.", "Densities of states are of both spins, and are converged to about 5%, except beside narrow peaks and in dips. Those at the Fermi level are averaged over about 0.1 eV, so beside a steep edge they take in its tail.", "The rest of the states lies in shells that aren't named, such as most elements' outer s, or in no orbital, as between the atoms. Most metals' empty p shells aren't projected on, so their neighbours' counts and shares take in part of that weight.", "The empty d shell of Ca is projected on for the shares, and not for the counts.", "The d shells of Ca and La are wide enough to take in part of the neighbours' states, so their weight in the filled states and at the Fermi level can be too high.", "The f shell of La is empty in the free atom, so its count is mixed in from other states, and its weight in the filled states and at the Fermi level depends much on the projection."], "structure": {"cell": {"a": 5.45, "c": 26.789}, "sites": [["Ca", "3a", 0, 0, 0], ["Ca", "3a", 0, 0, 0.1224], ["Ca", "3a", 0, 0, 0.4927], ["La", "3a", 0, 0, 0.62], ["Pd", "3a", 0, 0, 0.3088], ["Pd", "3a", 0, 0, 0.8084], ["Pd", "9b", 0.1662, 0.8338, 0.8917], ["Pd", "9b", 0.1667, 0.8333, 0.392]], "relaxed_in": "r²SCAN", "starting_structure": "a calculated one from the Alexandria database"}, "values": {"filled_shells": {"La 5d": {"electrons_per_atom": 2.2, "centre_eV": -2.79, "lower_mark_eV": -4.4, "upper_mark_eV": -0.5}, "La 4f": {"electrons_per_atom": 0.2, "centre_eV": -2.39, "lower_mark_eV": -4.0, "upper_mark_eV": -0.7}, "Pd 4d": {"electrons_per_atom": 9.4, "centre_eV": -2.88, "lower_mark_eV": -4.3, "upper_mark_eV": -1.3}}, "states_at_the_fermi_level_per_eV_per_atom": 0.62, "mean_states_per_eV_per_atom_in_ranges_from_the_fermi_level": {"−1.5 to 0 eV": 0.65, "−0.3 to 0 eV": 0.57, "0 to 0.3 eV": 0.51, "0 to 1.5 eV": 0.48}, "shares_at_the_fermi_level_percent": {"Pd 4d": 39, "La 5d": 13, "Ca 3d": 11, "La 4f": 1, "the rest": 37}, "states_at_the_fermi_level_per_eV_per_atom_of_its_element": {"Ca 3d": 0.26, "La 5d": 0.96, "La 4f": 0.06, "Pd 4d": 0.36}}, "ground_state": {"method": "r²SCAN", "program": "our DFT code", "energy_above_hull_meV_per_atom": 4, "magnetic_order": "none"}, "repeats": [{"of": "the analysis of the shells", "report": ["Our own script projected VASP's r²SCAN states of our DFT code's structure on free atoms' orbitals, made orthogonal by Löwdin's method, so counts and shares are approximate.", "Filled states per atom, of the shells that this analysis covers, with their centre, and in brackets their mean energies around the 10% and the 90% mark: La 5d, 2.2 electrons at −2.79 eV (−4.44 to −0.50); La 4f, 0.2 electrons at −2.42 eV (−4.06 to −0.72); Pd 4d, 9.4 electrons at −2.87 eV (−4.34 to −1.31).", "Energies are from the Fermi level, and states are counted down to −12 eV, or −17 for La 5d. A shell may have gaps between its marks, and a little weight in a distant band can pull either one far out. The d shell of La is wide enough to take in part of its neighbours' states, so its count can be too high. The f shell of La is empty in the free atom, so what is counted in it is mixed in from other states, and depends much on the projection."]}, {"of": "the analysis of the Fermi level", "report": ["Our own script projected VASP's r²SCAN states of our DFT code's structure on free atoms' orbitals, made orthogonal by Löwdin's method, so counts and shares are approximate.", "States at the Fermi level, per eV and per atom of each element: Ca 3d 0.259, La 5d 0.977, La 4f 0.062 and Pd 4d 0.369. So the states there are 10% Ca 3d, 13% La 5d, 1% La 4f, 39% Pd 4d and 36% in other orbitals. The d shells of Ca and La are wide enough to take in part of their neighbours' states, so their shares can be too high.", "All the states, of both spins, per eV and atom: 0.624 at the Fermi level. Below it they average 0.571 over 0.3 eV and 0.661 over 1.5 eV, and above it 0.514 and 0.483.", "Within 1.5 eV of the Fermi level, and averaged over about 0.1 eV, that density is highest (1.37) at −1.40 eV. It is lowest (0.25) at +0.45 eV."]}], "notes_on_the_results": {"notes": ["Within 1.5 eV of the Fermi level the density of states, per eV and atom and averaged over about 0.1 eV, is highest (1.36) at −1.40 eV. Within 1.5 eV of the Fermi level it is lowest (0.25) at +0.45 eV."]}, "run_times": {"this_property": ["Our DFT code, r²SCAN single point with density of states, 2 runs (12 atoms, 8×8×8 k-mesh, 14×14×14 k-mesh for the density of states): 80 to 92 s each on 16 vCPUs (AMD EPYC).", "Of these, the runs added for the analysis of the shells (methods run: r²SCAN) used 21 vCPU-minutes.", "Of these, the runs added for the analysis of the Fermi level (methods run: r²SCAN) used 25 vCPU-minutes.", "A calculation may also rest on runs that weren't added for it."]}}